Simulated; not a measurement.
{"formula": "Cu2ZnGeS4", "space_group": "I-4", "property": "surface energy and band edges", "of": {"face": "(1 1 2)", "terminations": ["Cu2ZnGe, with 4 S at 0.76 Å beneath it as cut", "4 S, with Cu2ZnGe at 0.76 Å beneath it as cut"]}, "method": {"name": "r²SCAN on a slab", "program": "dft"}, "notes": ["The cut breaks 4.1 Cu–S (2.28 to 2.30 Å), 2.1 Ge–S (2.26 Å) and 2.1 Zn–S (2.33 Å) bonds per nm², for the two new faces together.", "The slab's two sides differ, so its energy and stress are their means, and any pair of numbers is in the order of the terminations.", "The slab is bare and stoichiometric. A learned potential (PET-OMat) chose its cut.", "The remaining notes are on the crystal's structure and ground state.", "r²SCAN puts Cu's and Ag's filled d levels too high, so such a compound's gap is typically 0.6 to 1.1 eV too narrow, and can close."], "caution": "Some of these results are doubtful; see the notes after them.", "structure": {"cell": {"a": 5.308, "c": 10.526}, "sites": [["Cu", "2a", 0, 0, 0], ["Cu", "2c", 0, 0.5, 0.25], ["Zn", "2b", 0, 0, 0.5], ["Ge", "2d", 0, 0.5, 0.75], ["S", "8g", 0.2423, 0.2501, 0.8729]], "relaxed_in": "r²SCAN", "starting_structure": "a calculated one from the Materials Cloud three-dimensional crystals database, as copied in the data set Massive Atomic Diversity", "slab": {"atoms": 48, "thickness_A": 18.3, "surface_cell": {"a": 6.46, "b": 7.51, "gamma": 90.0}}}, "values": {"mean_surface_energy_J_per_m2": null, "ionisation_energy_eV": null, "electron_affinity_eV": null}, "ground_state": {"method": "r²SCAN", "program": "dft", "energy_above_hull_meV_per_atom": 0, "magnetic_order": "none"}, "notes_on_the_results": {"notes": ["As cut, the slab has an electric field inside, from a polar cut or from charge that passes between its sides, and it wasn't relaxed. Another termination of this face needn't have one. Such a field tilts a slab's levels, and makes its energy depend on its thickness. So its figures are unreliable, and none is given as a value."], "on_the_method": {"known_error": "None applies, since it gives no value."}}, "run_times": {"this_property": ["The learned potential PET-OMat, first guess at the structure, which DFT may not use (8 atoms): 9 s on 4 vCPUs (AMD EPYC).", "The learned potential PET-OMat, screening and relaxations of candidate slabs, 4 runs (at most 128 atoms): from 36 s (1 face) to 5.2 min (14 faces) on 16 vCPUs, summing to 7.4 min.", "r²SCAN single point, 20 runs: from 13 s (16 atoms, 72 k-points) to 4.4 min (80 atoms, 54 k-points, cell with vacuum) on 16 vCPUs, summing to 23 min.", "r²SCAN single point, 5 runs: from 10 s (8 atoms, 112 k-points) to 28 s (32 atoms, 4 k-points, cell with vacuum) on 4 vCPUs (AMD EPYC), summing to 73 s.", "r²SCAN relaxation in a fixed cell, 5 runs (cell with vacuum): from 20 s (24 atoms, 9 k-points, 5 steps) to 75 s (40 atoms, 36 k-points, 4 steps) on 16 vCPUs (AMD EPYC), summing to 3.4 min.", "HSE06 single point with band energies (8 atoms, 5×5×5 k-mesh, bands at 1 k-point): 24 s on 16 vCPUs (AMD EPYC).", "r²SCAN single point with band energies, 2 runs (8 atoms, bands at 1 k-point): 6 s (4×4×4 k-mesh) and 7 s (5×5×5 k-mesh) on 4 vCPUs (AMD EPYC).", "r²SCAN single point with band energies (48 atoms, 12 k-points, bands at 20 k-points, cell with vacuum): 65 s on 16 vCPUs (AMD EPYC).", "HSE06 single point, 2 runs (cell with vacuum): 8.8 min (32 atoms, 4 k-points) and 19 min (24 atoms, 16 k-points) on 16 vCPUs.", "Together these used 17 vCPU-hours.", "These runs were for 6 cuts of its faces together."]}}